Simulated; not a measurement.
{"material": "amorphous Si₇₃Al₁₅Sr₁₂ oxide", "nominal_atomic_percent": {"Al": 5.35, "O": 64.35, "Si": 26.02, "Sr": 4.28}, "how_its_cells_were_made": "The learned potential PET-MAD-S 1.6 cooled 6 melts of about 100 atoms (starting temperature 4100 to 4500 K) at 91 to 98 K/ps, with its pressure corrected to DFT's, to 45% of their starting temperature, and then to 300 K in a few ps. VASP, in r²SCAN+rVV10 without spin, then relaxed each glass's atoms and volume at 0 K. Springs kept the hot anions from pairing. So fast a quench leaves more disorder than a real glass has, and the composition may really crystallise or unmix.", "cell": "Number 2 of 6. One cell's values scatter about the glass's.", "atoms_in_the_cell": {"Al": 4, "O": 63, "Si": 26, "Sr": 5}, "structure": {"method": "A learned potential's quench, last relaxed in r²SCAN+rVV10 by our DFT code.", "cubic_cell_side_angstrom": 11.1, "positions_angstrom": {"Al": [[9.33, 8.47, 7.6], [8.8, 6.05, 9.02], [2.32, 9.3, 9.74], [1.12, 3.68, 8.92]], "O": [[3.99, 3.23, 3.23], [6.33, 6.92, 5.6], [11.02, 9.13, 7.58], [4.36, 3.81, 0.72], [2.99, 7.74, 3.85], [0.88, 10.13, 10.19], [8.35, 1.62, 9.05], [1.57, 7.57, 10.02], [5.43, 6.13, 9.63], [5.47, 1.17, 10.43], [5.05, 8.16, 2.35], [3.11, 1.02, 0.57], [7.34, 9.43, 2.01], [10.23, 7.12, 8.71], [10.73, 10.96, 5.72], [6.28, 4.95, 7.29], [2.56, 7.7, 1.33], [7.65, 2.6, 4.84], [7.57, 3.45, 0.6], [8.98, 8.84, 5.85], [8.76, 5.53, 2.03], [3.02, 8.92, 8.17], [3.37, 5.34, 6.1], [1.43, 3.92, 7.25], [6.18, 1.92, 6.86], [6.27, 4.28, 2.72], [1.0, 9.38, 3.4], [0.68, 5.58, 5.39], [3.72, 10.04, 10.34], [8.62, 4.32, 8.98], [2.11, 9.13, 5.77], [8.1, 0.17, 5.61], [5.78, 0.64, 4.58], [3.4, 1.65, 5.09], [5.96, 8.35, 11.03], [5.22, 10.61, 1.23], [2.02, 1.33, 2.9], [10.06, 7.6, 2.96], [10.78, 2.78, 9.21], [0.14, 5.18, 2.88], [10.42, 0.5, 8.2], [9.27, 2.92, 6.92], [10.11, 3.56, 4.54], [8.17, 6.88, 7.54], [0.04, 6.62, 0.83], [1.62, 3.48, 4.29], [9.51, 10.05, 3.63], [8.49, 9.83, 8.48], [2.47, 5.46, 0.27], [1.76, 3.14, 1.08], [0.57, 5.24, 9.56], [3.51, 10.35, 3.94], [0.4, 0.87, 0.92], [4.19, 10.6, 6.44], [1.64, 6.59, 7.57], [6.41, 5.96, 0.98], [8.29, 5.08, 5.57], [1.74, 0.0, 7.39], [9.47, 11.05, 10.64], [2.69, 3.39, 9.71], [10.61, 9.52, 1.27], [4.01, 5.73, 2.58], [7.99, 6.8, 10.31]], "Si": [[5.93, 9.14, 1.35], [10.26, 6.19, 2.13], [0.68, 6.66, 8.86], [9.09, 0.11, 9.02], [7.24, 5.97, 6.51], [4.26, 0.25, 4.99], [7.37, 4.74, 1.49], [2.8, 9.95, 6.98], [2.83, 3.9, 0.11], [4.38, 0.19, 11.07], [2.38, 9.19, 4.2], [1.8, 1.53, 1.31], [10.61, 9.16, 2.82], [2.7, 2.42, 3.84], [6.94, 1.3, 5.61], [4.7, 4.32, 2.23], [9.33, 10.3, 5.25], [0.33, 4.44, 4.3], [9.34, 2.92, 8.56], [1.6, 6.76, 0.4], [8.82, 3.54, 5.51], [6.41, 6.82, 10.66], [10.94, 10.65, 0.15], [1.84, 5.29, 6.53], [3.69, 7.31, 2.47], [0.18, 10.67, 7.23]], "Sr": [[6.11, 3.31, 9.27], [7.59, 7.87, 3.8], [5.13, 3.81, 5.53], [7.4, 0.97, 0.87], [4.52, 6.92, 7.55]]}}, "density": {"method": "The volume that VASP's r²SCAN+rVV10 gave after the learned potential's quench.", "known_error": "It was 4% from the measured density (root mean square) in 45 oxide glasses and dense films.", "g_per_cm3": 2.77}, "thermal_conductivity": {"method": "Calculated by the harmonic theory of Allen and Feldman, in r²SCAN+rVV10 without spin, by our plane-wave PAW DFT code. That relaxed the cell's atoms again at its volume, to 0.003 eV/Å, and found its force constants by perturbation theory, at 500 eV and Γ. They were interpolated to 4×4×4 wavevectors, with the long-ranged forces of the Born charges. A mode's diffusivity sums its couplings to the others by the heat flux, and we gave that sum's delta function a Gaussian's standard deviation of 1.5 meV, which is four spacings of the lower half of the modes. The modes have Bose–Einstein statistics, and the structure is frozen at every temperature. Anharmonicity, the long free paths of sound waves, any electrons' heat and a film's interfaces are left out.", "known_error": "It usually reads low, and it failed its check on films. For about 55 bulk oxide glasses at room temperature, it gave a median 0.8 of the measured value, and 0.65 to 1.1 for eight in ten. About a quarter of those were measured as diffusivities, which we multiplied by our own heat capacities. For 19 oxide and nitride films the median was 0.8 too, but that range was 0.5 to 1.6, and it predicted the changes between one laboratory's films no better than assuming none. In–Zn and In–Ga–Zn oxides read 0.45 to 0.75, and no oxide of Hf or Zr could be checked. Other temperatures are nearly unchecked, and the cold values can be much lower still, as Si₃N₄'s was at 100 K.", "at_300_k_w_per_m_k": 0.784, "along_x_y_and_z_at_300_k_w_per_m_k": [0.782, 0.786, 0.784], "by_temperature_w_per_m_k": {"100 K": 0.399, "150 K": 0.546, "200 K": 0.65, "250 K": 0.726, "300 K": 0.784, "400 K": 0.865, "500 K": 0.916, "600 K": 0.95}}, "dielectric_response": {"method": "Perturbation theory in r²SCAN+rVV10 by our DFT code, on a shifted 2×2×2 mesh, with the ions' part from the harmonic modes at Γ. One soft mode can dominate that part in a cell.", "known_error": "These weren't themselves checked against measurements. In 356 oxide cells both constants were a median 2% above those of a method in VASP, whose static constant erred by about 25% against measured oxides. That one was 1.6 to 1.8 times too high for five of nine films with much La or Zr, and only 0.4 to 0.6 of the four highest measured constants, those of Nb₂O₅, SrTa₂O₆, LaLuO₃ and a bismuth borate.", "electronic_dielectric_constant": 2.4, "static_dielectric_constant": 6.56, "mean_born_charges_e": {"Al": 2.73, "O": -1.67, "Si": 3.16, "Sr": 2.42}}, "run_times": ["r²SCAN+rVV10 relaxation, perturbation theory with a field and Allen–Feldman sums in our DFT code (98 atoms): 379 s on 16 vCPUs (AMD EPYC)."]}